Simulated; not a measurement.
{"formula": "(SCl3)(AsF6)", "space_group": "P2_12_12_1", "property": "electric field gradients and quadrupole couplings", "method": {"name": "r²SCAN+rVV10", "program": "dft", "known_error": "In our tests on 74 crystals, 83 quadrupole couplings of various elements lay typically 10% from the measured ones, and within 25% four times in five, though small ones can be far off."}, "notes": ["The gradients are for atoms at rest. Vzz is the tensor's principal value of largest size. A coupling is the size of eQVzz/h, for the isotope's tabulated quadrupole moment Q (Stone, IAEA, INDC(NDS)-0833, 2021). A site's number counts its element's sites in the structure's order.", "The remaining notes are on the crystal's structure and ground state.", "In a crystal of molecules, the gap in r²SCAN+rVV10 was typically 35 to 45% narrower than by G₀W₀ in our tests."], "values": {"sites": {"As": {"Vzz_1e21_V_per_m2": -0.85, "asymmetry": 0.65, "isotope": "75As", "quadrupole_coupling_size_MHz": 6.36, "highest_NQR_line_MHz": 3.39}, "S": {"Vzz_1e21_V_per_m2": -17.6, "asymmetry": 0.05, "isotope": "33S", "quadrupole_coupling_size_MHz": 29.6, "highest_NQR_line_MHz": 14.8}, "Cl1": {"Vzz_1e21_V_per_m2": 40.8, "asymmetry": 0.06, "Vzz_axis": "towards a neighbouring S", "isotope": "35Cl", "quadrupole_coupling_size_MHz": 80.6, "highest_NQR_line_MHz": 40.3}, "Cl2": {"Vzz_1e21_V_per_m2": 41.1, "asymmetry": 0.05, "Vzz_axis": "towards a neighbouring S", "isotope": "35Cl", "quadrupole_coupling_size_MHz": 81.1, "highest_NQR_line_MHz": 40.6}, "Cl3": {"Vzz_1e21_V_per_m2": 41.2, "asymmetry": 0.06, "Vzz_axis": "towards a neighbouring S", "isotope": "35Cl", "quadrupole_coupling_size_MHz": 81.5, "highest_NQR_line_MHz": 40.8}, "F1": {"Vzz_1e21_V_per_m2": 20.0, "asymmetry": 0.0}, "F2": {"Vzz_1e21_V_per_m2": 19.7, "asymmetry": 0.02}, "F3": {"Vzz_1e21_V_per_m2": 19.5, "asymmetry": 0.05}, "F4": {"Vzz_1e21_V_per_m2": 19.0, "asymmetry": 0.02}, "F5": {"Vzz_1e21_V_per_m2": 19.2, "asymmetry": 0.05}, "F6": {"Vzz_1e21_V_per_m2": 19.2, "asymmetry": 0.04}}}, "structure": {"cell": {"a": 7.625, "b": 8.461, "c": 11.954}, "sites": [["As", "4a", 0.2013, 0.0326, 0.3152], ["S", "4a", 0.1535, 0.477, 0.4758], ["Cl", "4a", 0.1332, 0.5077, 0.8798], ["Cl", "4a", 0.1576, 0.6818, 0.5567], ["Cl", "4a", 0.2164, 0.3242, 0.5942], ["F", "4a", 0.0239, 0.9345, 0.3723], ["F", "4a", 0.0989, 0.0396, 0.1856], ["F", "4a", 0.107, 0.2141, 0.3501], ["F", "4a", 0.1188, 0.8686, 0.758], ["F", "4a", 0.1919, 0.9707, 0.9445], ["F", "4a", 0.2011, 0.147, 0.781]], "relaxed_in": "r²SCAN+rVV10", "starting_structure": "a calculated one from the Materials Project"}, "ground_state": {"method": "r²SCAN+rVV10", "program": "dft", "energy_above_hull_meV_per_atom": 0, "magnetic_order": "none"}, "notes_on_the_results": {"notes": ["By Löwdin's projections, Cl1's p orbital along the axis of Vzz holds 1.20 electrons, and the two across it 1.91 each on average; Cl2's p orbital along the axis of Vzz holds 1.20 electrons, and the two across it 1.90 each on average; Cl3's p orbital along the axis of Vzz holds 1.19 electrons, and the two across it 1.90 each on average. These counts move charge from anions to cations, so they compare only between sites with like neighbours, and to about 0.03 electron. In our tests such counts followed large changes of a gradient, but not always those of about 10%."]}, "run_times": {"this_property": ["r²SCAN+rVV10 single point with electric field gradients (44 atoms, 72 k-points): 48 s on 16 vCPUs (Intel Xeon).", "r²SCAN+rVV10 single point (44 atoms, 72 k-points): 55 s on 16 vCPUs (Intel Xeon).", "Together these used 27 vCPU-minutes."]}}